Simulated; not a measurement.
{"formula": "ZnCr2S4", "space_group": "Fd-3m", "property": "relaxed structure and ground state", "method": {"name": "r²SCANh", "program": "dft", "in_general": "The crystal is relaxed with density functional theory in a plane-wave PAW code, using r²SCANh, a hybrid of r²SCAN with a tenth of exact exchange, with spin. DFT starts from a learned potential's guess (PET-MAD or PET-OMat) where that lies near the starting structure, and from the starting structure too where the guess goes far. A few collinear magnetic orders are tried wherever a moment survives, and the relaxation keeps the starting symmetry unless such an order lowers it. All this is at 0 K, for perfectly ordered crystals, without zero-point energy, spin–orbit coupling, a Hubbard U or long-range dispersion forces. Here r²SCAN relaxes each crystal first and searches its magnetic orders. r²SCANh then relaxes it again on a coarser k-mesh, and its energy is corrected to the usual mesh by the change that r²SCAN shows between the two. That leaves an error of about 2 meV per atom in an insulator, and up to 20 in a metal. Where both functionals give a crystal no moments and a gap of over 0.15 eV, and r²SCAN shows that the coarser mesh displaces its structure, that is corrected in the same way."}, "caution": "Some of these results are doubtful; see the notes after them.", "values": {"volume_Å3_per_atom": 17.88, "density_g_per_cm3": 3.95, "formation_energy_eV_per_atom": -1.14, "band_gap_eV": 1.7, "least_direct_gap_eV": 1.79, "magnetic_order": "ferromagnetic", "net_spin_moment_μB_per_formula_unit": 6.0, "largest_atomic_spin_moment_μB": 2.81}, "structure": {"origin_choice": 2, "cell": {"a": 10.004}, "sites": [["Zn", "8a", 0.125, 0.125, 0.125], ["Cr", "16d", 0.5, 0.5, 0.5], ["S", "32e", 0.2596, 0.2596, 0.2596]], "relaxed_in": "r²SCANh", "starting_structure": "a measured one from the Crystallography Open Database", "before_relaxation": {"space_group": "Fd-3m", "origin_choice": 2, "cell": {"a": 9.974}, "sites": [["Zn", "8a", 0.125, 0.125, 0.125], ["Cr", "16d", 0.5, 0.5, 0.5], ["S", "32e", 0.2596, 0.2596, 0.2596]]}}, "measured": ["Measured at an unlisted temperature: a = 9.974 Å (Wittlinger et al., Physics and Chemistry of Minerals, 1997; COD 9006521). The relaxed volume is 0.9% larger. In the measured cell, the relaxed fractional coordinates put every atom within 0.01 Å of its measured place."], "notes_on_the_results": {"notes": ["Relaxed ZnCr₂S₄: space group Fd-3m, 14 atoms in the primitive cell, 17.88 Å³ per atom, 3.95 g/cm³", "Neighbours: Zn has 4 S at 2.33 Å [ZnS₄ tetrahedron]. Cr has 6 S at 2.41 Å [CrS₆ octahedron, angles 85 to 95°]. S has 1 Zn at 2.33 Å and 3 Cr at 2.41 Å. The shortest Cr–Cr distance is 3.54 Å.", "Formation energy: −1.140 eV per atom, from hcp Zn (space group P6_3/mmc), antiferromagnetic bcc Cr (space group Im-3m) and orthorhombic S₈ (space group Fddd).", "Magnetism: ferromagnetic, with a net moment of 6.00 μB per formula unit (μ₀M = 0.559 T). The moments within atomic spheres, whose radii are about 0.4 of each atom's shortest bond and so grow with it, are Cr 2.81, S −0.07 μB. r²SCAN searched the magnetic orders from seven collinear starts, and its best with opposed spins was then relaxed in r²SCANh too. In r²SCANh that lies 6.3 meV per Cr above parallel spins. In r²SCAN itself, the best order with opposed spins lies 1.5 meV per Cr above parallel spins.", "r²SCAN had relaxed the crystal to 17.88 Å³ per atom.", "In our tests HSE06 gave gaps of over 1 eV to several magnetic chalcogenides of V to Ni that may really be metals. So this one's gap may be false too, and its energy and structure are less sure than usual.", "Band gap (r²SCANh): 1.70 eV, from the top of the valence bands at Γ in the majority spin to the bottom of the conduction bands at Γ in the other. The least direct gap within one spin is 1.79 eV, at Γ. On this structure r²SCAN's gap is 0.93 eV, from a point near k = (0.42, 0.42, 0) to Γ, and its least direct gap within one spin is 1.07 eV. Here k is in the reciprocal axes of the conventional cell."], "on_the_method": {"caveats": ["In our tests HSE06 gave gaps of over 1 eV to several magnetic chalcogenides of V to Ni that may really be metals. So this one's gap may be false too, and its energy and structure are less sure than usual."]}}, "run_times": {"this_calculation": ["r²SCAN single point, 12 runs: from 6 s (14 atoms, 4×4×4 k-mesh, light settings) to 27 s (28 atoms, 32 k-points, spin-polarised, light settings) on 4 vCPUs, summing to 2.8 min.", "r²SCAN single point, 2 runs (28 atoms, spin-polarised): 10 s (72 k-points) and 20 s (108 k-points) on 16 vCPUs.", "r²SCAN relaxation (14 atoms, 4×4×4 k-mesh, spin-polarised, 5 steps): 16 s on 4 vCPUs (Intel Xeon).", "r²SCAN relaxation (28 atoms, 36 k-points, spin-polarised, 4 steps): 10 s on 16 vCPUs (AMD EPYC).", "r²SCANh single point, 2 runs (14 atoms, spin-polarised): 12 s (3×3×3 k-mesh) and 57 s (4×4×4 k-mesh) on 16 vCPUs.", "r²SCANh single point (28 atoms, 32 k-points, spin-polarised): 38 s on 32 vCPUs (AMD EPYC).", "PBEsol+U single point, 2 runs (spin-polarised): 7 s (14 atoms, 2×2×2 k-mesh) and 11 s (28 atoms, 4 k-points) on 4 vCPUs (Intel Xeon).", "r²SCANh single point (14 atoms, 4×4×4 k-mesh, spin-polarised): 67 s on 16 vCPUs (Intel Xeon).", "r²SCANh single point (28 atoms, 32 k-points, spin-polarised): 3.1 min on 32 vCPUs (AMD EPYC).", "r²SCANh relaxation (14 atoms, 4×4×4 k-mesh, spin-polarised, 2 steps): 38 s on 16 vCPUs (AMD EPYC).", "r²SCANh relaxation (28 atoms, 32 k-points, spin-polarised, 4 steps): 2.0 min on 32 vCPUs (AMD EPYC).", "r²SCAN single point with band energies (14 atoms, 6×6×6 k-mesh, bands at 30 k-points, spin-polarised): 9 s on 16 vCPUs (Intel Xeon).", "r²SCAN single point with band energies (14 atoms, 6×6×6 k-mesh, bands at 9 k-points, spin-polarised): 17 s on 4 vCPUs (Intel Xeon).", "r²SCANh single point with band energies (14 atoms, 3×3×3 k-mesh, bands at 1 k-point, spin-polarised): 65 s on 16 vCPUs (Intel Xeon).", "Together these used 4.6 vCPU-hours."]}}